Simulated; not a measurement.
{"formula": "Mg2ScPN4", "space_group": "Pmn2_1", "property": "relaxed structure and formation energy", "method": {"name": "r²SCAN", "program": "dft", "known_error": "On compounds other than oxides and halides in our tests, it missed measured formation enthalpies by 0.06 eV per atom and volumes by 1.6% on average. Its competing phases and elements may have used any of our builds. Put on one zero, their energies agreed within 0.13 meV per atom in nine of ten, but about one magnetic run in fifty ended in another state."}, "notes": ["A learned potential took the relaxation's first steps, and DFT finished it. No distortion of lower symmetry was looked for, except any that an order of spins or orbitals brings, so the crystal may be unstable against one.", "The hull is built from a list of measured and predicted phases of these elements, in the same method. Most of those were relaxed by a learned potential and then loosely by DFT, which in a few left the potential's cell as it was.", "In our tests the cohesive energies of 22 transition metals missed by 0.4 eV per atom on average, and a compound carries its elements' errors in proportion.", "A label such as N1 counts that element's sites, in the structure's order.", "Our list of phases has no other structure of this formula, so none was compared.", "The gap in r²SCAN is typically 20 to 30% too narrow, by our tests."], "structure": {"cell": {"a": 6.576, "b": 5.624, "c": 5.061}, "sites": [["Mg", "4b", 0.2466, 0.1687, 0], ["Sc", "2a", 0, 0.3514, 0.4945], ["P", "2a", 0, 0.6761, 0.0139], ["N", "2a", 0, 0.3913, 0.9169], ["N", "2a", 0, 0.6855, 0.3401], ["N", "4b", 0.2111, 0.8102, 0.9113]], "relaxed_in": "r²SCAN", "before_relaxation": {"source": "a calculated one from the Alexandria database", "space_group": "Pmn2_1", "cell": {"a": 6.612, "b": 5.659, "c": 5.116}, "sites": [["Mg", "4b", 0.2467, 0.1696, 0], ["Sc", "2a", 0, 0.3512, 0.4957], ["P", "2a", 0, 0.6761, 0.0128], ["N", "2a", 0, 0.3922, 0.9136], ["N", "2a", 0, 0.6837, 0.3376], ["N", "4b", 0.2114, 0.8102, 0.9109]]}}, "values": {"formation_energy_eV_per_atom": -1.297, "energy_above_hull_meV_per_atom": 92, "cohesive_energy_eV_per_atom": 5.05, "band_gap_eV": 3.15, "gap_is_direct": false, "least_direct_gap_eV": 3.19, "density_g_per_cm3": 3.2, "volume_Å3_per_atom": 11.7, "magnetic_order": "none", "dimensions_of_bonding": 3, "is_polar": true, "nearest_neighbours_Å": {"P–N": 1.65, "Mg–N": 2.03, "Sc–N": 2.04}, "neighbours": {"Mg": "4 N at 2.03 to 2.10 Å [MgN₄ tetrahedron, angles 105 to 117°]", "Sc": "4 N (1 at 2.04 and 3 at 2.15 Å) [ScN₄ tetrahedron, angles 104 to 124°]", "P": "4 N (1 at 1.65, 2 at 1.66 and 1 at 1.68 Å)", "N1": "1 P at 1.68 Å, 2 Mg at 2.09 Å and 1 Sc at 2.15 Å", "N2": "1 P at 1.65 Å, 2 Mg at 2.03 Å and 1 Sc at 2.04 Å", "N3": "1 P at 1.66 Å, 2 Mg at 2.08 and 2.10 Å and 1 Sc at 2.15 Å"}, "shortest_distances_of_other_pairs_Å": {"Mg–Sc": 3.15, "Mg–Mg": 3.16}, "lowest_mixture_of_other_formulas": [{"formula": "Mg2PN3", "space_group": "Cmc2_1", "share_of_atoms": 0.75, "formation_energy_eV_per_atom": -1.125, "structure_is_from": "the Materials Project"}, {"formula": "ScN", "space_group": "Fm-3m", "share_of_atoms": 0.25, "formation_energy_eV_per_atom": -2.18, "structure_is_from": "the Materials Project"}], "energy_above_that_mixture_meV_per_atom": 92}, "notes_on_the_results": {"notes": ["Through its 4 N, Mg shares corners with 4 Mg (Mg–N–Mg 98 to 111°), 4 Sc and 4 P. Through its 4 N, Sc shares corners with 8 Mg and 4 P. Through its 4 N, P shares corners with 8 Mg and 4 Sc.", "The formation energy is relative to hcp Mg, hcp Sc (ferromagnetic in r²SCAN, unlike the real metal; the moments lower that metal by about 40 meV per Sc atom), black P (measured enthalpies usually start from red P or else from white P, which lies higher) and N₂ molecules.", "No moments survive from a start with parallel spins.", "The band gap is indirect, from a point near k = (0.17, 0.5, 0) to the zone-boundary point k = (0, 0.5, 0). At their nearest, the two edges' k-points lie 0.16 Å⁻¹ apart. The least direct gap lies at the zone-boundary point k = (0, 0.5, 0). Here k is in the reciprocal axes of the conventional cell."]}, "run_times": {"relaxation_and_ground_state": ["The learned potential PET-MAD, first guess at the structure, which DFT may not use (16 atoms): 17 s on 4 vCPUs (AMD EPYC).", "r²SCAN single point, 2 runs (16 atoms): 15 s (48 k-points, spin-polarised) and 20 s (200 k-points) on 4 vCPUs (AMD EPYC).", "r²SCAN relaxation (16 atoms, 48 k-points, 6 steps): 14 s on 4 vCPUs (AMD EPYC).", "r²SCAN single point with band energies, 2 runs (16 atoms, 48 k-points): 11 s (bands at 12 k-points) and 19 s (bands at 65 k-points) on 4 vCPUs (AMD EPYC).", "Together these used 6.4 vCPU-minutes."]}}